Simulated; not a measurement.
{"title": "Hydrogen transfer between ligands, on α-cristobalite SiO₂(101) with 4.9 single silanols per nm²: first ZrCp(NMe₂)₃ binds at O–H and loses NMe₂ as HNMe₂; and in this step one grafted NMe₂ takes a hydrogen from another and leaves as HNMe₂", "sort": "hydrogen transfer between ligands", "process": "Steps of this sort occur in a precursor's thermal decomposition, as in chemical vapour deposition. These molecules and this surface are one of many combinations that were calculated for comparison, and need not be a working process.", "equation": "O–Zr(C₅H₅)(NMe₂)₂* → O–Zr(C₅H₅)(NMeCH₂)* + HNMe₂", "notation": "A star marks what is bound to the surface. The atoms before a grafted atom count the surface's hydrogens that its ligands have taken, and it may be bonded to more. Cp is cyclopentadienyl and NMe₂ is dimethylamido.", "surface": "α-cristobalite SiO₂(101) with 4.9 single silanols per nm², carrying the product of O–H* + ZrCp(NMe₂)₃ → O–Zr(C₅H₅)(NMe₂)₂* + HNMe₂. Its Zr atom is bonded to one O of the face's own", "molecules": ["ZrCp(NMe₂)₃, (cyclopentadienyl)tris(dimethylamido)zirconium", "HNMe₂, dimethylamine"], "series": [{"series": "on several surfaces: first ZrCp(NMe₂)₃ binds at X–H and loses NMe₂ as HNMe₂; and in this step one grafted NMe₂ takes a hydrogen from another and leaves as HNMe₂", "what_changes": "the surface", "here": "α-cristobalite SiO₂(101) with 4.9 single silanols per nm²"}, {"series": "on α-cristobalite SiO₂(101) with 4.9 single silanols per nm²: first M(C₅H₅)(NMe₂)₃ binds at O–H and loses NMe₂ as HNMe₂; and in this step one grafted NMe₂ takes a hydrogen from another and leaves as HNMe₂", "what_changes": "the central atom M", "here": "Zr"}, {"series": "on α-cristobalite SiO₂(101) with 4.9 single silanols per nm²: first a precursor of Zr binds at O–H and loses NMe₂ as HNMe₂; and in this step one grafted NMe₂ takes a hydrogen from another and leaves as HNMe₂", "what_changes": "the rest of the precursor", "here": "ZrCp(NMe₂)₃"}], "method": {"slab": "The slab was cut from the bulk crystal, with two sheets of tetrahedra. Its lowest layers are held at the bulk's places, and their cut bonds are capped with H. Its top was annealed with the learned potential PET-MAD-S 1.6, and r²SCAN+rVV10 then chose among several forms. The cell has r²SCAN+rVV10's own lattice constants. For this record DFT relaxed all but the 40 held atoms of the slab's 140 (ZrSi₃₂C₉H₃₂N₂O₆₄), in a periodic cell of 12.86 by 12.86 Å at 99° (1.63 nm²) that is 25 Å high.", "dft": "Plane-wave PAW DFT in our DFT code, with a cutoff of 540 eV (around which the plane waves fade out), the Γ point alone, Gaussian smearing of 0.01 eV and a dipole correction. Each gas is one molecule in a box, at the same cutoff. Structures were converged on r²SCAN+rVV10's own forces, to 0.03 eV/Å unless a doubt says otherwise, by our optimiser, in which a learned potential only chooses the next point. Each energy is then a single point with a search for lower electronic states, magnetic ones included. The values in HSE06-D3(BJ), rev-vdW-DF2, RPBE and ωB97M-V are such single points on r²SCAN+rVV10's structures, and not those methods' own minima or saddles. RPBE has no dispersion term, so can put a state that dispersion binds, as it does a large adsorbed molecule, far too high.", "search": "Paths were searched with the potential PET-MAD (PET-MAD-S 1.6, learned from r²SCAN without spin), with D3(BJ) added. From 4 choices of reacting atoms it relaxed 223 poses with the bonds half made, tried to climb from 32 of them to saddles, and drove the bonds from 20 other starts, and found 51 paths, repeats included. The choices were of these sorts: from a CH₃ bonded to one N and one Zr; from a CH₃ bonded to one N. A second learned potential made 160 further searches for saddles. The path that is given began as the second potential's proposal. 7 of the lowest paths were then tried in DFT. The record gives one that runs downhill from the gas if there is one, and otherwise the lowest, preferring those without side reactions. Each saddle has a negative curvature in DFT, and was followed down on both sides. A lower path, or another reaction altogether, may exist.", "zero_point_terms": "They are harmonic, from the vibrations of 15 atoms at and around the reacting bonds, with all the others held. Each is for r²SCAN+rVV10's own states, and needn't suit a method whose value is between others."}, "known_errors": ["This sort of step hasn't been checked against measurements. Where 17 of our saddles' energies from the gas were set against experiments, mostly for small molecules on silicon and metals, r²SCAN+rVV10 was off by 0.38 eV on average (70% of their mean size), and too low in 16. On the same structures the error was 0.30 eV (55%) in rev-vdW-DF2, 0.28 eV (51%) in RPBE.", "In 97 random steps of this kind, searched with one potential, a second search with twice the tries found a path more than 0.1 eV lower, or one with no barrier, in 16, where barriers averaged 0.9 eV. Three slower ones hadn't ended, and neither search can find a mechanism that wasn't among its routes.", "On our structures, mostly of non-metals, VASP's single points repeated 133 of r²SCAN+rVV10's barriers to 0.008 eV on average (1% of their mean size), and 159 reaction energies to 0.012 eV (1%). A finer k-mesh moved such values by under 0.01 eV on average (under 1%), and by 0.17 eV at most.", "Energies are electronic ones, extrapolated to no smearing, with no zero-point, thermal or entropy terms and no spin–orbit coupling. They hold for this slab and coverage, and the slab's size wasn't varied for this case."], "doubts": ["Some of these results are doubtful; see the notes after them."], "reacting_bonds": {"site_and_mechanism": "from a CH₃ bonded to one N", "bonds_to_form": ["H131–N133", "Zr112–C125"], "bonds_to_break": ["C125–H131"], "bonds_free_to_break_or_stay": ["Zr112–N133"]}, "outcome": "One saddle was found on the path.", "values": [{"quantity": "barrier", "definition": "The energy of the saddle less that of the surface before the step. The path itself starts 0.07 eV above the latter, and no barrier between those two was calculated.", "eV": {"r²SCAN+rVV10": 1.49, "HSE06-D3(BJ)": 1.48, "rev-vdW-DF2": 1.44, "RPBE": 1.44, "ωB97M-V": 1.63}, "agreement": "The slab's 4 methods with dispersion span 0.19 eV, or 13% of r²SCAN+rVV10's value.", "zero_point_term_to_add_eV": {"r²SCAN+rVV10": -0.14}}, {"quantity": "reverse barrier", "definition": "The energy of the saddle less that of the path's end.", "eV": {"r²SCAN+rVV10": 0.84, "HSE06-D3(BJ)": 0.88, "rev-vdW-DF2": 0.79, "RPBE": 0.73, "ωB97M-V": 1.01}, "agreement": "The slab's 4 methods with dispersion span 0.22 eV, or 26% of r²SCAN+rVV10's value.", "zero_point_term_to_add_eV": {"r²SCAN+rVV10": -0.18}}, {"quantity": "reaction energy, with further reactions", "definition": "The energy of the products apart less that of the surface before the step. It's negative where the step releases energy. The surface after was relaxed from this path's end, and may not be in its lowest form. It isn't that of the equation as written, since other bonds have changed too (in the surface after the step, H109–C125 formed, and O106–H109 parted).", "eV": null, "withheld_because": ["The surface after the step isn't the equation's product, since Zr112–C125 parted again as it relaxed."]}, {"quantity": "reaction energy before anything leaves", "definition": "The energy of the path's end less that of the surface before the step.", "eV": {"r²SCAN+rVV10": 0.65, "HSE06-D3(BJ)": 0.59, "rev-vdW-DF2": 0.65, "RPBE": 0.71, "ωB97M-V": 0.62}, "agreement": "The slab's 4 methods with dispersion agree on the sign, and span 0.06 eV, or 9% of r²SCAN+rVV10's value. RPBE, without dispersion, has the same sign as r²SCAN+rVV10.", "zero_point_term_to_add_eV": {"r²SCAN+rVV10": 0.04}}, {"quantity": "desorption energy of what leaves, with further reactions", "definition": "The energy of the products apart less that of the path's end. It includes the surface's relaxation afterwards, and no barrier to it was searched for. It isn't that of the equation as written, since other bonds have changed too (in the surface after the step, H109–C125 formed, and O106–H109 parted).", "eV": null, "withheld_because": ["The surface after the step isn't the equation's product, since Zr112–C125 parted again as it relaxed."]}], "rate_constants": {"about": "log₁₀ of rates in s⁻¹ over one saddle at one site, by harmonic transition-state theory. Each takes its method's energies, and r²SCAN+rVV10's quantum vibrations of the atoms that the zero-point terms cover, with those under 50 cm⁻¹ raised to that. The spread is that of the methods with dispersion. It isn't the whole error, since tunnelling, other paths, anharmonic motion and the other atoms' entropy are left out. None is given where a barrier is too low for the theory, or from a molecule that the method binds by under 3kT. They haven't been checked against measurements, and aren't rates of growth or etching.", "tables": [{"of": "From the surface before the step over the saddle.", "rates": [{"celsius": 100, "log10_per_second": {"r²SCAN+rVV10": -5.5, "HSE06-D3(BJ)": -5.3, "rev-vdW-DF2": -4.7, "RPBE": -4.8, "ωB97M-V": -7.4}, "spread_in_decades": 2.7}, {"celsius": 200, "log10_per_second": {"r²SCAN+rVV10": -1.6, "HSE06-D3(BJ)": -1.4, "rev-vdW-DF2": -1.0, "RPBE": -1.0, "ωB97M-V": -3.0}, "spread_in_decades": 2.0}, {"celsius": 300, "log10_per_second": {"r²SCAN+rVV10": 1.0, "HSE06-D3(BJ)": 1.2, "rev-vdW-DF2": 1.5, "RPBE": 1.4, "ωB97M-V": -0.2}, "spread_in_decades": 1.7}, {"celsius": 400, "log10_per_second": {"r²SCAN+rVV10": 2.8, "HSE06-D3(BJ)": 2.9, "rev-vdW-DF2": 3.2, "RPBE": 3.2, "ωB97M-V": 1.8}, "spread_in_decades": 1.4}]}]}, "states": {"about": "All of these are r²SCAN+rVV10's, unless a key names another method. An atom's number is its place in the cell, and a bonded neighbour is any atom within about 1.3 times the sum of the covalent radii, which at a saddle can be a mere contact. Energies count from the surface before the step, with any arriving gas far away. An imaginary wavenumber is from DFT's curvature along a direction that the optimiser's model gave, so its size is a lower limit. Stiff vibrations are the harmonic ones above 1300 cm⁻¹, of the atoms around the reacting bonds alone. A slab's gap and edges are those of the whole thin slab at its k-points, surface states and underside included, so they aren't the material's own. Where a molecule has no bound empty level, its LUMO is a state of its box. The dipole is the whole cell's, and is positive where its positive end is on top.", "in_order": [{"state": "the surface before the step", "is": "a minimum", "energy_eV": 0.0, "lengths_Å": {"H131–N133": 4.92, "Zr112–C125": 3.1, "C125–H131": 1.09, "Zr112–N133": 2.02}, "bonded_neighbours_Å": {"Zr112": "O98 2.00, N133 2.02, N124 2.13, C114 2.51, C113 2.51, C115 2.53, C117 2.54, C116 2.55, C132 2.77", "C125": "H131 1.09, H130 1.10, H129 1.10, N124 1.46", "H131": "C125 1.09", "N133": "C134 1.44, C132 1.45, Zr112 2.02"}, "bader_charges_e": {"Zr112": 2.36, "C125": 0.35, "H131": 0.02, "N133": -1.24}, "gap_eV": {"r²SCAN+rVV10": 4.06, "HSE06-D3(BJ)": 4.98}, "band_edges_from_the_vacuum_eV": {"r²SCAN+rVV10": {"highest_filled": -5.36, "lowest_empty": -1.3}, "HSE06-D3(BJ)": {"highest_filled": -5.95, "lowest_empty": -0.97}}, "dipole_e_Å": 0.51}, {"state": "the path's start", "is": "a minimum", "energy_eV": 0.07, "lengths_Å": {"H131–N133": 3.06, "Zr112–C125": 2.97, "C125–H131": 1.09, "Zr112–N133": 2.08}}, {"state": "the saddle", "is": "a saddle", "energy_eV": 1.49, "lengths_Å": {"H131–N133": 1.33, "Zr112–C125": 2.44, "C125–H131": 1.5, "Zr112–N133": 2.19}, "angles_deg": {"C125–H131–N133": 151, "Zr112–N133–H131": 69, "H131–C125–Zr112": 59, "N133–Zr112–C125": 72}, "imaginary_wavenumber_per_cm": 1420, "bonded_neighbours_Å": {"Zr112": "O98 1.99, N124 2.03, N133 2.19, H131 2.11, C125 2.44, C113 2.51, C117 2.52, C114 2.52, C116 2.53, C115 2.54", "C125": "H129 1.10, H130 1.10, N124 1.47, Zr112 2.44", "H131": "N133 1.33, Zr112 2.11", "N133": "H131 1.33, C134 1.45, C132 1.46, Zr112 2.19"}, "bader_charges_e": {"Zr112": 2.34, "C125": -0.04, "H131": 0.33, "N133": -1.23}, "gap_eV": {"r²SCAN+rVV10": 3.34, "HSE06-D3(BJ)": 4.26}, "dipole_e_Å": 0.76}, {"state": "the path's end", "is": "a minimum", "energy_eV": 0.65, "lengths_Å": {"H131–N133": 1.02, "Zr112–C125": 2.31, "C125–H131": 3.2, "Zr112–N133": 2.37}, "bonded_neighbours_Å": {"Zr112": "O98 1.97, N124 2.04, N133 2.37, C125 2.31, C117 2.51, C113 2.53, C116 2.53, C115 2.59, C114 2.59", "C125": "H130 1.10, H129 1.10, N124 1.44, Zr112 2.31", "H131": "N133 1.02", "N133": "H131 1.02, C134 1.47, C132 1.48, Zr112 2.37"}, "bader_charges_e": {"Zr112": 2.3, "C125": -0.09, "H131": 0.4, "N133": -1.13}, "gap_eV": {"r²SCAN+rVV10": 3.38, "HSE06-D3(BJ)": 4.3}, "dipole_e_Å": 0.71}, {"state": "the surface after the step", "is": "a minimum", "lengths_Å": {"Zr112–C125": 3.03}, "stiff_vibrations_per_cm": [1355, 1489, 2984, 3017], "bonded_neighbours_Å": {"Zr112": "O98 1.98, O106 2.00, N124 2.09, C116 2.52, C117 2.53, C115 2.53, C113 2.55, C114 2.55", "C125": "H109 1.09, H129 1.10, H130 1.10, N124 1.47"}, "bader_charges_e": {"Zr112": 2.46, "C125": 0.34}, "gap_eV": {"r²SCAN+rVV10": 3.9, "HSE06-D3(BJ)": 4.86}, "band_edges_from_the_vacuum_eV": {"r²SCAN+rVV10": {"highest_filled": -5.79, "lowest_empty": -1.89}, "HSE06-D3(BJ)": {"highest_filled": -6.37, "lowest_empty": -1.51}}, "dipole_e_Å": 0.51, "other_bonds_since_the_reactants": "O106–Zr112 and H109–C125 formed, and O106–H109 parted"}, {"state": "the leaving gas", "is": "a molecule of C₂H₇N", "lengths_Å": {"H131–N133": 1.01}, "bonded_neighbours_Å": {"H131": "N133 1.01", "N133": "H131 1.01, C132 1.45, C134 1.45"}, "bader_charges_e": {"H131": 0.34, "N133": -1.03}, "homo_lumo_gap_eV": {"r²SCAN+rVV10": 5.15, "HSE06-D3(BJ)": 5.61}}]}, "structures": {"about": "Positions in Å of the reacting groups and the atoms that hold them, with the vacuum along +z. The slab is periodic in its plane, so two bonded atoms may be printed a cell apart. The minima and saddles are r²SCAN+rVV10's.", "the path's start": "Zr112 2.02 11.45 15.72; N124 3.78 12.50 16.19; C125 3.80 13.81 15.55; H129 3.54 14.62 16.26; H130 4.79 14.04 15.14; H131 3.10 13.86 14.71; C132 -0.75 12.67 16.01; N133 0.66 12.91 16.28; C134 0.82 13.73 17.47; H135 -1.23 12.09 16.81; H136 -0.88 12.12 15.07; H137 -1.31 13.61 15.92; H138 1.87 13.86 17.71; H139 0.37 14.72 17.33; H140 0.32 13.28 18.34", "the saddle": "Zr112 1.74 11.01 15.83; N124 3.46 11.95 16.35; C125 2.78 13.21 16.05; H129 2.80 13.88 16.92; H130 3.23 13.74 15.20; H131 1.31 13.03 16.23; C132 -1.02 12.42 16.09; N133 0.28 12.36 16.74; C134 0.23 12.61 18.17; H135 -1.69 11.63 16.45; H136 -0.92 12.31 15.01; H137 -1.51 13.38 16.28; H138 1.24 12.63 18.58; H139 -0.25 13.57 18.38; H140 -0.34 11.83 18.69", "the path's end": "Zr112 1.53 11.39 15.78; N124 3.40 12.09 16.18; C125 2.73 13.36 15.97; H129 2.61 13.93 16.90; H130 3.24 13.99 15.23; H131 -0.34 13.18 15.06; C132 -1.74 11.87 15.72; N133 -0.49 12.63 15.91; C134 -0.64 13.61 17.01; H135 -1.96 11.30 16.62; H136 -1.62 11.17 14.89; H137 -2.57 12.54 15.50; H138 0.24 14.25 17.05; H139 -1.54 14.22 16.86; H140 -0.74 13.07 17.95"}, "notes_on_the_results": {"doubts": ["What leaves is still bonded at the path's end (Zr112–N133), yet its leaving costs little or nothing. The surface's rearrangement afterwards probably hides that cost, so the desorption energy and the largest rise may be far too low.", "By the surface after the step, H109–C125 formed, and O106–H109 parted too. The equation doesn't show that, and the energies include it."]}, "run_times": ["search for the lowest product with the learned potential PET-MAD and D3(BJ), 2 runs (140 to 150 atoms): 669 to 749 s each on 16 vCPUs (AMD EPYC, Intel Xeon).", "first guesses at the step's saddles with the learned potential PET-MAD and D3(BJ), 2 runs (140 to 150 atoms): 724 to 766 s each on 16 vCPUs (AMD EPYC, Intel Xeon).", "relaxations with a learned potential, and not DFT, 2 runs (130 to 140 atoms): 24 to 44 s each on one shared H100.", "checks of the proposed structures with the learned potential PET-MAD and D3(BJ), 3 runs (140 to 150 atoms): 104 to 268 s each on 8 vCPUs (AMD EPYC).", "r²SCAN+rVV10 relaxation in our DFT code, with the learned potential PET-MAD choosing the steps, 11 runs (112 to 140 atoms): 32 to 381 s each on 16 vCPUs (AMD EPYC, Intel Xeon).", "r²SCAN+rVV10 single point in our DFT code, with a search for lower electronic states, 15 runs (112 to 140 atoms): 43 to 271 s each on 16 vCPUs (AMD EPYC, Intel Xeon).", "r²SCAN+rVV10 relaxation of a molecule in our DFT code, with the learned potential PET-MAD choosing the steps (38 atoms): 38 s on 16 vCPUs (AMD EPYC).", "r²SCAN+rVV10 single point of a molecule in our DFT code, with a search for lower electronic states (38 atoms): 39 s on 16 vCPUs (AMD EPYC).", "search for the step's paths with the learned potential PET-MAD and D3(BJ) (140 atoms): 3,022 s on 16 vCPUs (AMD EPYC).", "searches for saddles and their ends with a learned potential, and not DFT, 3 runs (140 atoms): 22 to 81 s each on one shared H100.", "turning groups about their bonds, with no energies: 4 s on 4 vCPUs (Intel Xeon).", "r²SCAN+rVV10 search for saddles and their ends in our DFT code, with the learned potential PET-MAD choosing the steps (140 atoms): 2,250 s on 16 vCPUs (AMD EPYC).", "r²SCAN+rVV10 relaxation of a molecule in our DFT code, with the learned potential PET-MAD choosing the steps, 2 runs (10 atoms): 21 to 25 s each on 8 vCPUs (AMD EPYC).", "r²SCAN+rVV10 single point of a molecule in our DFT code, with a search for lower electronic states, 2 runs (10 atoms): 19 to 27 s each on 8 vCPUs (AMD EPYC).", "rev-vdW-DF2 single point of a molecule in our DFT code, with a search for lower electronic states (10 atoms): 12 s on 8 vCPUs (AMD EPYC).", "RPBE single point of a molecule in our DFT code, with a search for lower electronic states (10 atoms): 9 s on 8 vCPUs (AMD EPYC).", "HSE06-D3(BJ) single point of a molecule in our DFT code, with a search for lower electronic states (10 atoms): 18 s on 8 vCPUs (AMD EPYC).", "ωB97M-V single point of a molecule in our DFT code, with a search for lower electronic states (10 atoms): 59 s on 8 vCPUs (AMD EPYC).", "rev-vdW-DF2 single point in our DFT code, with a search for lower electronic states (140 atoms): 73 s on 16 vCPUs (Intel Xeon).", "RPBE single point in our DFT code, with a search for lower electronic states (140 atoms): 40 s on 16 vCPUs (AMD EPYC).", "HSE06-D3(BJ) single point in our DFT code, with a search for lower electronic states (140 atoms): 14 s on one H200.", "ωB97M-V single point in our DFT code, with a search for lower electronic states (140 atoms): 26 s on one H200.", "rev-vdW-DF2 single points on 3 structures in our DFT code, with a search for lower electronic states (140 atoms): 255 s on 16 vCPUs (Intel Xeon).", "RPBE single points on 3 structures in our DFT code, with a search for lower electronic states (140 atoms): 161 s on 16 vCPUs (AMD EPYC).", "HSE06-D3(BJ) single points on 3 structures in our DFT code, with a search for lower electronic states (140 atoms): 41 s on one H100.", "ωB97M-V single points on 3 structures in our DFT code, with a search for lower electronic states (140 atoms): 132 s on one H100.", "r²SCAN+rVV10 force constants by finite differences in our DFT code, 4 runs (130 to 140 atoms): 580 to 1,298 s each on 16 vCPUs (AMD EPYC, Intel Xeon).", "r²SCAN+rVV10 force constants by finite differences in our DFT code (10 atoms): 160 s on 8 vCPUs (AMD EPYC)."]}